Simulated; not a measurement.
{"formula": "SrGeOS", "space_group": "Pbcm", "property": "dielectric response", "method": {"name": "r²SCAN perturbation theory, at 0 K", "program": "dft", "known_error": "In our tests against measurements, in r²SCAN, electronic permittivities of main-group and closed-shell compounds were typically 4% too high (65 crystals), and static ones under 20 were 4% off (85, mostly measured at room temperature)."}, "notes": ["The indices and the reflectance, at normal incidence, hold well below the gap and above the vibrations, and the polarisability is by Clausius and Mossotti's relation. A single permittivity is a mean over directions, and the single index and the reflectance follow from the mean electronic permittivity. The principal indices are listed lowest first, and the birefringence is their spread.", "Tensors have x along a and y in the plane of a and b, and a Born tensor is that of the atom at its site's listed position, with a row for each direction of the field.", "The listed frequencies are harmonic, at Γ and transverse, with each degenerate set given once. Stability away from Γ wasn't calculated.", "The remaining notes are on the crystal's structure and ground state.", "The gap in r²SCAN is typically 20 to 30% too narrow, by our tests."], "structure": {"cell": {"a": 8.048, "b": 7.515, "c": 5.763}, "sites": [["Sr", "4d", 0.1869, 0.0075, 0.25], ["Ge", "4d", 0.4031, 0.6171, 0.25], ["O", "4c", 0.6909, 0.25, 0], ["S", "4d", 0.1776, 0.4137, 0.25]], "relaxed_in": "r²SCAN", "starting_structure": "a calculated one from the Open Quantum Materials Database"}, "values": {"static_permittivity": 9.79, "electronic_permittivity": 4.6, "ionic_permittivity": 5.19, "refractive_index": 2.14, "principal_refractive_indices": [2.131, 2.144, 2.158], "birefringence": 0.027, "reflectance_below_the_gap": 0.132, "electronic_polarisability_Å3_per_formula_unit": 11.3, "static_permittivity_tensor": [[9.58, 0, 0], [0, 9.96, 0], [0, 0, 9.83]], "electronic_permittivity_tensor": [[4.66, 0, 0], [0, 4.54, 0], [0, 0, 4.6]], "born_charges_e": [{"site": "Sr", "mean": 2.38, "tensor": [[2.31, 0.23, 0], [-0.24, 2.28, 0], [0, 0, 2.55]]}, {"site": "Ge", "mean": 2.22, "tensor": [[1.52, 0.44, 0], [-0.04, 2.45, 0], [0, 0, 2.69]]}, {"site": "O", "mean": -2.39, "tensor": [[-1.19, 0, 0], [0, -2.6, 1.33], [0, 1.41, -3.37]]}, {"site": "S", "mean": -2.21, "tensor": [[-2.64, -0.39, 0], [-0.81, -2.13, 0], [0, 0, -1.87]]}], "infrared_active_frequencies_cm-1": [56, 107, 130, 138, 144, 148, 151, 198, 213, 223, 260, 261, 300, 352, 426, 463, 605], "permittivity_that_each_adds": [0.0, 0.1, 0.03, 0.01, 0.19, 0.8, 0.29, 0.37, 0.3, 0.14, 0.92, 0.67, 0.25, 0.18, 0.12, 0.65, 0.18], "other_optical_frequencies_cm-1": [53, 57, 81, 94, 95, 113, 115, 120, 122, 135, 164, 166, 178, 179, 203, 220, 224, 253, 257, 259, 264, 299, 354, 358, 360, 441, 469, 627], "highest_polar_longitudinal_frequency_cm-1": 647}, "ground_state": {"method": "r²SCAN", "program": "dft", "energy_above_hull_meV_per_atom": 105, "magnetic_order": "none"}, "notes_on_the_results": {"notes": ["Of the 5.19 that the ions add to the mean permittivity, 0.92 comes from the vibration at 260 cm⁻¹ (kinetic energy 57% O and 27% S), 0.80 from that at 148 cm⁻¹ (38% S, 32% Sr and 28% Ge) and 0.67 from that at 261 cm⁻¹ (61% S and 35% Ge). The lowest vibration that adds 0.1 or more is at 144 cm⁻¹ (68% Sr and 23% Ge), and adds 0.19. The polar vibrations' mean frequency, weighted by what each adds and taken over inverse squares, is 208 cm⁻¹.", "The lowest optical vibration's kinetic energy is 43% Ge, 39% Sr and 12% S, and the highest one's 90% O.", "The structure's symmetry forbids piezoelectricity."]}, "run_times": {"this_property": ["r²SCAN DFPT Γ-point phonons, permittivity and Born charges with their ground state (16 atoms, 48 k-points, further k-points of its own for the field's response): 94 s on 16 vCPUs (Intel Xeon)."]}}